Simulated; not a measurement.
{"formula": "AuVS2", "space_group": "R-3m", "property": "band gap", "method": {"name": "HSE06, without phonons or spin–orbit coupling", "program": "dft", "known_error": "In our tests on 44 magnetic insulators of 3d metals, HSE06 missed the measured gap, mostly an edge of absorption, by 0.7 eV on average, and was usually too wide."}, "notes": ["Whether the gap is direct is judged in the zone of the magnetic cell, which is twice as large as the crystal's primitive cell and folds its bands.", "HSE06 can open a false gap in a magnetic chalcogenide, pnictide or intermetallic compound of V, Cr, Fe, Co or Ni that is really a metal, or make a real gap far too wide: in one of our tests three times the measured one.", "HSE06 with spin–orbit coupling isn't set up here for magnets.", "Spin–orbit coupling, which is left out, may change this gap.", "The remaining notes are on the crystal's structure and ground state.", "Without a U, r²SCAN can turn an insulating sulfide or selenide with moments into a metal, as r²SCAN did GaV₄S₈ in our tests, though most such metals had no gap in HSE06 either.", "r²SCAN can give a metal moments that are too large, or that the real one lacks, and can choose the wrong order."], "caution": "The crystal's structure or ground state is in some doubt; see the notes after the results.", "structure": {"cell": {"a": 3.454, "c": 21.985}, "sites": [["Au", "3a", 0, 0, 0], ["V", "3b", 0, 0, 0.5], ["S", "6c", 0, 0, 0.1047]], "relaxed_in": "r²SCAN", "starting_structure": "a calculated one from the Alexandria database"}, "values": {"band_gap_eV": 0.62, "gap_type": "indirect", "least_direct_gap_eV": 0.9, "band_gap_with_spin_orbit_eV": null}, "ground_state": {"method": "r²SCAN", "program": "dft", "energy_above_hull_meV_per_atom": 19, "band_gap_eV": 0.0, "band_gap_with_spin_orbit_eV": 0.0, "magnetic_order": "antiferromagnetic", "kind_of_order_is_decided_in_this_method": false}, "notes_on_the_results": {"notes": ["The structure was relaxed as a metal's, since r²SCAN leaves it no gap.", "The remaining notes are on the crystal's structure and ground state.", "The crystal lies 19 meV per atom above another structure of this formula, in space group P6_3/mmc.", "The magnetic order is undecided, since the states that were compared may fill their orbitals differently.", "In its magnetic order, a distortion strains the crystal by up to 2.6% and shifts atoms by up to 0.04 Å, which is averaged out in the structure that is given."]}, "run_times": {"this_property": ["HSE06 single point with band energies, 3 runs (8 atoms, 135 k-points, spin-polarised): from 34 s (bands at 5 k-points) to 70 s (bands at 8 k-points) on 16 vCPUs (AMD EPYC), summing to 2.9 min.", "PBEsol+U single point, 6 runs (8 atoms, 25 k-points, spin-polarised): 6 to 9 s each on 4 vCPUs (AMD EPYC), summing to 45 s.", "PBEsol+U search for the lowest filling of the orbitals (8 atoms, 25 k-points, spin-polarised, light settings): 19 s on 4 vCPUs (AMD EPYC).", "Together these used 50 vCPU-minutes."]}}